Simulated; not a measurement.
{"formula": "CuAl0.733Rh0.267O2", "space_group": "R-3m", "property": "random alloy", "of": {"alloy": "CuAl1-xRhxO2", "x": 0.267}, "method": {"name": "r²SCAN on a special quasirandom cell of 120 atoms, at 0 K and without the entropy of mixing; the gap is HSE06's without spin–orbit coupling, self-consistent on one k-point, plus what a dense mesh adds in the end members, and with degenerate band edges averaged", "program": "The DFT code, and icet 4.0 for the arrangement"}, "notes": ["The distances are means over each shared site's 6 nearest atoms.", "The formation energy is relative to fcc Cu, fcc Al, fcc Rh and O₂ molecules.", "r²SCAN binds monovalent Cu in oxides too weakly against divalent Cu and the metal, by about 0.1 eV for each Cu atom in our test against measurement. So it makes Cu₂O unstable against CuO and Cu, though the real one is stable.", "Coordinates of k are in the reciprocal axes of the conventional cell."], "caution": "Some of these results are doubtful; see the notes after them.", "values": {"band_gap_eV": 3.14, "band_gap_with_spin_orbit_eV": 3.13, "gap_type": null, "bowing_at_this_x_eV": null, "end_members_gaps_in_this_structure_eV": {"CuAlO2": 3.49, "CuRhO2": 2.25}, "mixing_energy_meV_per_atom": 2.3, "interaction_parameter_eV_per_shared_site": 0.046, "formation_energy_eV_per_atom": -1.889, "density_g_per_cm3": 5.72, "volume_Å3_per_atom": 10.35, "volume_above_vegards_law_percent": -0.1, "mean_nearest_neighbour_distances_Å": {"Al–O": 1.91, "Rh–O": 2.04}}, "structure": {"cell": {"a": 2.906, "c": 16.986}, "sites": [["Cu", "3a", 0, 0, 0], [{"Al": 0.733, "Rh": 0.267}, "3b", 0, 0, 0.5], ["O", "6c", 0, 0, 0.1088]], "relaxed_in": "r²SCAN", "starting_structure": "one between the relaxed CuAlO2 and CuRhO2, both begun in the structure of CuAlO2, which is a calculated one from the Materials Project"}, "ground_state": {"method": "r²SCAN", "program": "dft", "energy_above_hull_meV_per_atom": 2}, "notes_on_the_results": {"notes": ["The conduction bottom has only 13% of its weight near k = (0, 0.32, 0.95), unlike an end member's, so the gap counts as neither direct nor indirect. It may be narrower in a larger cell.", "The bowing has no value, since a band edge is unlike the end members'. Taken as they stand, the gaps would give 4.44 eV.", "That figure is of the gap from zone-boundary point k = (0, 0.5, 1) to near k = (0, 0.32, 0.95), which is 4.59 eV in CuAlO2 and 2.43 in CuRhO2.", "The structure is the supercell's average, in CuAlO2's symmetry, and the atoms lie up to 0.18 Å from its sites. A learned potential took the relaxation's first steps, and DFT finished it."], "on_the_method": {"known_error": "In our tests on 13 compounds of Ru, Rh or Os without moments, to which it gave under 2.3 eV, HSE06's gap was always wider than the measured one, by 0.35 eV on average."}}, "run_times": {"this_property": ["r²SCAN single point, 9 runs: from 3 s (4 atoms, 200 k-points, light settings) to 9 s (4 atoms, 240 k-points) on 4 vCPUs, summing to 53 s.", "r²SCAN relaxation, 2 runs (4 atoms, 256 k-points): 5 s (6 steps) and 7 s (4 steps) on 4 vCPUs.", "r²SCAN relaxation (120 atoms, 2×2×2 k-mesh, 5 steps): 87 s on 16 vCPUs (AMD EPYC).", "r²SCAN single point with band energies, 7 runs (4 atoms): from 4 s (256 k-points, bands at 35 k-points) to 7 s (30 k-points, bands at 9 k-points) on 4 vCPUs, summing to 38 s.", "r²SCAN single point with band energies (120 atoms, 1 k-point, bands at 31 k-points): 2.3 min on 16 vCPUs (AMD EPYC).", "The learned potential PET-MAD, first guess at the structure, which DFT may not use (4 atoms): 16 s on 4 vCPUs (AMD EPYC).", "The learned potential PET-MAD, relaxations of the shaken end members, with the choice of their supercell (120 atoms): 65 s on 4 vCPUs (AMD EPYC).", "HSE06 single point with band energies, 4 runs (4 atoms, bands at 9 k-points): from 8 s (30 k-points) to 12 s (432 k-points) on 16 vCPUs (AMD EPYC), summing to 42 s.", "icet and the learned potential PET-MAD, search for a special quasirandom structure, and its relaxation to start DFT from (120 atoms): 57 s on 4 vCPUs (AMD EPYC).", "r²SCAN+SOC single point with band energies, 2 runs (4 atoms, 30 k-points, bands at 9 k-points): 4 to 7 s each on 4 vCPUs (AMD EPYC).", "HSE06 single point with unfolded bands (120 atoms, 1 k-point, bands at 8 k-points): 64 min on 16 vCPUs (AMD EPYC).", "Together these used 19 vCPU-hours.", "Its runs, timed or not, include those on its pure end members."]}}